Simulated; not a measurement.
{"property": "hyperfine couplings of a paramagnetic defect, as ESR and ENDOR would see them", "host": "bixbyite In₂O₃", "formula": "In2O3", "defect": "a vacancy of In next to a vacancy of O", "symbol": "v_In–v_O", "charge": 0, "spin_S": "1/2", "lies_on": "site 2 of In's 2 kinds (6 O at a mean 2.19 Å in the crystal)", "method": "Every coupling is calculated by DFT, and not measured, in the plane-wave PAW program VASP 6.6.1 (a patched build), with the tensors as in Szász, Hornos, Marsman and Gali (Phys. Rev. B 88, 075202). Each is under its method's name: the screened hybrid HSE06; DD-PBE0, an unscreened hybrid with a share of 1/ε∞ = 0.232 of exact exchange (with ε∞ from r²SCAN in our DFT code); the meta-GGA r²SCAN; or the GGA PBEsol. With less exact exchange a trapped carrier tends to spread further. The cell has 160 sites, on r²SCAN's lattice from our DFT code, with the Γ point alone, a cutoff of 400 eV and the PAW files In_d and O. The starting structure and the spin came from an earlier search over sites, shapes and spins, in r²SCAN and HSE06 in our DFT code. HSE06 relaxed it at that spin, aiming at forces under 0.05 eV/Å. Each method was then made self-consistent at that one structure and spin, from HSE06's orbitals. The contact term includes VASP's perturbative term for the core's polarisation at O, which VASP finds with a GGA's potential in every method. It leaves out the frozen core's polarisation at In. The calculation is scalar-relativistic, with no spin–orbit coupling, and so has no g shift and no orbital term. It has no vibrations either. Nuclear spins, moments and abundances are from EasySpin's table, after Stone (IAEA INDC(NDS)-0658 and 0650).", "lab_check": "For nuclei other than transition-metal guests' own, the method passed its check against 73 measured couplings of 45 centres: HSE06's median error in a coupling's size was 7%, with 65 within 30%. DD-PBE0's was 7%, r²SCAN's 10% and PBEsol's 19%. HSE06's median error in 16 measured quadrupole couplings' sizes was 8%, and 58 of 71 centres had the point group of their source's model. Signs weren't checked, and many of the measured values were read from abstracts or from others' tables. Another 8 measured centres have no finished calculation.", "known_error": "In tests in HSE06 on a few centres, the largest coupling of the atom with the most spin changed by up to 7% in a cell twice as large (5 centres, in SiC, AlN, Si₃N₄ and HfO₂), by up to 3% with a higher cutoff and finer grids (9 centres), and by under 1% when relaxed further (10). In the first two of those tests, weaker couplings changed by up to 11% and 6%. All of those were at the Γ point. For five more centres in smaller cells of InGaZnO₄, In₂O₃ and ZnO, three of them at a mean-value point, the higher cutoff and finer grids changed none by over 4%. In narrower gaps the spin reaches further, and the errors are larger: for Se⁺ in Si, in PBEsol, 512 sites on a mesh changed the nearest Si's coupling by about 20%, and a weaker one by over a factor of two. Each PAW file was tested on a few small radicals or free ions, against all-electron X2C in PySCF in the same functional, with the coupling's operator by our own code. Each isotope below has VASP's error in a for the worst test with s-like spin, and for the worst with pure p or d spin, whose a comes from polarisation alone, where there was such a test. Those errors are percentages of the all-electron HSE06 value, and a positive one lies on the side away from zero. With p or d spin, much of r²SCAN's and PBEsol's difference from HSE06 in a is this error in the core's treatment, so b and the atoms' spins compare the functionals more fairly. The field gradients weren't tested in that way. Quadrupole couplings of B, Zn, Ga, Ge and In may be somewhat off. Searching 61 defects again, with three times the random moves, found a lower state at 7 of their 183 stable charges (4%).", "definitions": "Couplings are for H = S·A·I, with the state's whole spin S, and include the sign of the isotope's magnetic moment. The isotropic part a is the contact term. The axial part b is half of the dipolar principal value of largest size, so an axial tensor has a + 2b along its axis and a − b across it. At g = 2, 28.0 MHz splits a line by 1 mT. Vzz is the electric field gradient's principal value of largest size, and η is |Vxx − Vyy|/|Vzz|. In the methods other than HSE06, b and Vzz are from the principal values whose axes lie nearest to HSE06's. An atom's spin is the net spin, in electrons, of all the space that is nearer to it than to any other atom, so a vacancy's is shared among its neighbours. The parts by angular momentum are those within its PAW sphere, which misses much of a diffuse orbital and can take in some of a neighbour's. Places are in Å from the defect's middle. They and the axes are in the Cartesian frame of the primitive cell below. A small v is a vacancy.", "notes": ["In the search this charge was never the lowest, at any Fermi level in the gap, so it would be seen only out of equilibrium, as after light or irradiation."], "structure_in_HSE06": {"in_words": "A 6-fold site of In is empty. A 4-fold site of O is empty. The two empty sites are 2.14 Å apart.", "atoms_as_element_x_y_z_spin": ["O 0.83 1.50 -1.73 0.02", "In 2.23 0.54 2.11 0.00", "O -1.97 -1.07 0.77 0.00", "In -0.53 -1.79 2.05 0.00", "O -1.67 -0.97 -2.28 0.01", "O -2.10 2.09 -1.83 0.91", "In 2.26 -2.23 -0.32 0.00", "O -1.67 1.95 1.20 0.01", "O 0.74 -3.08 0.95 0.00", "O 3.36 -0.89 0.99 0.00", "O 1.12 -0.93 3.18 0.00"]}, "spin_on_all_atoms_by_element": {"HSE06": {"In": -0.02, "O": 1.02}, "DD-PBE0": {"In": -0.02, "O": 1.02}, "r²SCAN": {"In": -0.02, "O": 1.02}, "PBEsol": {"In": -0.02, "O": 1.02}}, "isotopes": {"¹⁷O": {"I": "5/2", "γ/2π_MHz/T": -5.774, "Q_barn": -0.0256, "natural_abundance_percent": 0.038, "tests_on_radicals": {"with s-like spin": {"all_electron_a_in_HSE06_MHz": -275, "VASP's_error_percent": {"HSE06": 3, "r²SCAN": 15, "PBEsol": 6}}, "with pure p spin": {"all_electron_a_in_HSE06_MHz": -58.8, "VASP's_error_percent": {"HSE06": 5, "r²SCAN": 69, "PBEsol": 19}}, "VASP's_error_in_b_in_HSE06_percent": 2}}, "¹¹⁵In": {"I": "9/2", "γ/2π_MHz/T": 9.386, "Q_barn": 0.77, "natural_abundance_percent": 95.71, "tests_on_radicals": {"with s-like spin": {"all_electron_a_in_HSE06_MHz": 3007, "VASP's_error_percent": {"HSE06": -3, "r²SCAN": 0, "PBEsol": 1}}, "with pure p spin": {"all_electron_a_in_HSE06_MHz": -489, "VASP's_error_percent": {"HSE06": -3, "r²SCAN": 2, "PBEsol": -2}}, "VASP's_error_in_b_in_HSE06_percent": 0}}}, "about_the_shells": "No symmetry was imposed on the runs. The approximate point group has those of the crystal's operations that keep the nearby atoms within 0.07 Å (0.2 Å in a flexible network, if its bonds match), and the main spins and their couplings within 15%, in HSE06 or on a mesh if one was run. Spins and tensors are averaged over it, since the supercell and its k-point often have less symmetry than the defect. Where they split like nuclei by more than that, the group found is too low. A shell is the nuclei of one element that lie about as far from the defect's middle and whose principal values match within about 5% of the largest, by symmetry or by chance. Its values are their mean, and its place, neighbours and axis are those of one of them. Only the defect's own atoms, those with the most spin and the most strongly coupled are given, and none that lies nearly as close to the defect's image in the next cell. The values are for one frozen structure, whose spin can be gathered on fewer atoms than ESR finds. A real centre that hops or tunnels between like distortions shows their average, and one on another of the host's sites may differ.", "approximate_point_group": "C1", "shells": [{"nucleus": "¹⁷O", "count": 1, "role": "the one with the most spin in HSE06", "place_Å": "-2.10 2.09 -1.83", "neighbours": "3 In at 2.17 to 2.28 Å", "spin_on_each_atom": {"HSE06": 0.905, "DD-PBE0": 0.899, "r²SCAN": 0.807, "PBEsol": 0.634}, "spin_in_its_sphere_in_HSE06": {"s": 0.013, "p": 0.719}, "isotropic_a_MHz": {"HSE06": -52.0, "DD-PBE0": -50.4, "r²SCAN": -97.2, "PBEsol": -25.0}, "core's_part_of_a_in_HSE06_MHz": 114, "axial_b_MHz": {"HSE06": -132, "DD-PBE0": -131, "r²SCAN": -119, "PBEsol": -91.4}, "principal_values_in_HSE06_MHz": [-315, 80.0, 79.6], "axis_of_b_in_HSE06": "-0.60 0.65 -0.46", "quadrupole_coupling_eQVzz/h_MHz": {"HSE06": -13.5, "DD-PBE0": -13.4, "r²SCAN": -11.5, "PBEsol": -7.22}, "η_in_HSE06": 0.09}, {"nucleus": "¹¹⁵In", "count": 1, "place_Å": "-2.95 3.01 -0.06", "from_the_nearest_atom_with_the_most_spin_Å": 2.17, "neighbours": "6 O at 2.09 to 2.22 Å", "spin_on_each_atom": {"HSE06": -0.008, "DD-PBE0": -0.008, "r²SCAN": -0.009, "PBEsol": -0.007}, "spin_in_its_sphere_in_HSE06": {"s": -0.004, "p": -0.007, "d": -0.001}, "isotropic_a_MHz": {"HSE06": -105, "DD-PBE0": -103, "r²SCAN": -110, "PBEsol": -115}, "axial_b_MHz": {"HSE06": -2.97, "DD-PBE0": -2.95, "r²SCAN": -3.17, "PBEsol": -2.44}, "principal_values_in_HSE06_MHz": [-111, -103, -100], "axis_of_b_in_HSE06": "-0.18 0.18 0.97", "quadrupole_coupling_eQVzz/h_MHz": {"HSE06": -167, "DD-PBE0": -166, "r²SCAN": -150, "PBEsol": -137}, "η_in_HSE06": 0.29}, {"nucleus": "¹¹⁵In", "count": 1, "place_Å": "-0.32 2.65 -3.10", "from_the_nearest_atom_with_the_most_spin_Å": 2.25, "neighbours": "6 O at 2.13 to 2.25 Å", "spin_on_each_atom": {"HSE06": -0.006, "DD-PBE0": -0.006, "r²SCAN": -0.007, "PBEsol": -0.006}, "spin_in_its_sphere_in_HSE06": {"s": -0.003, "p": -0.005, "d": -0.001}, "isotropic_a_MHz": {"HSE06": -65.6, "DD-PBE0": -64.8, "r²SCAN": -73.2, "PBEsol": -80.4}, "axial_b_MHz": {"HSE06": -2.42, "DD-PBE0": -2.39, "r²SCAN": -2.69, "PBEsol": -2.24}, "principal_values_in_HSE06_MHz": [-70.4, -64.2, -62.1], "axis_of_b_in_HSE06": "-0.66 -0.25 0.71", "quadrupole_coupling_eQVzz/h_MHz": {"HSE06": 174, "DD-PBE0": 174, "r²SCAN": 156, "PBEsol": 140}, "η_in_HSE06": 0.99}, {"nucleus": "¹¹⁵In", "count": 1, "place_Å": "-2.94 0.40 -3.12", "from_the_nearest_atom_with_the_most_spin_Å": 2.28, "neighbours": "6 O at 2.05 to 2.28 Å", "spin_on_each_atom": {"HSE06": -0.005, "DD-PBE0": -0.004, "r²SCAN": -0.005, "PBEsol": -0.005}, "spin_in_its_sphere_in_HSE06": {"s": -0.002, "p": -0.005, "d": -0.001}, "isotropic_a_MHz": {"HSE06": -54.0, "DD-PBE0": -53.2, "r²SCAN": -58.9, "PBEsol": -69.6}, "axial_b_MHz": {"HSE06": -2.12, "DD-PBE0": -2.07, "r²SCAN": -2.24, "PBEsol": -1.96}, "principal_values_in_HSE06_MHz": [-58.2, -52.5, -51.3], "axis_of_b_in_HSE06": "0.23 0.73 0.64", "quadrupole_coupling_eQVzz/h_MHz": {"HSE06": 205, "DD-PBE0": 204, "r²SCAN": 186, "PBEsol": 175}, "η_in_HSE06": 0.98}, {"nucleus": "¹⁷O", "count": 1, "place_Å": "-3.87 4.07 -1.73", "from_the_nearest_atom_with_the_most_spin_Å": 2.66, "neighbours": "4 In at 2.18 to 2.24 Å", "spin_on_each_atom": {"HSE06": 0.058, "DD-PBE0": 0.06, "r²SCAN": 0.083, "PBEsol": 0.105}, "spin_in_its_sphere_in_HSE06": {"s": 0.002, "p": 0.055}, "isotropic_a_MHz": {"HSE06": -12.1, "DD-PBE0": -11.7, "r²SCAN": -15.7, "PBEsol": -7.25}, "core's_part_of_a_in_HSE06_MHz": 9.01, "axial_b_MHz": {"HSE06": -10.8, "DD-PBE0": -11.2, "r²SCAN": -14.7, "PBEsol": -17.2}, "principal_values_in_HSE06_MHz": [-33.6, -1.49, -1.11], "axis_of_b_in_HSE06": "-0.67 0.73 0.14", "quadrupole_coupling_eQVzz/h_MHz": {"HSE06": -0.97, "DD-PBE0": -0.96, "r²SCAN": -0.92, "PBEsol": -1.15}, "η_in_HSE06": 0.77}, {"nucleus": "¹¹⁵In", "count": 1, "place_Å": "-5.11 5.52 -0.55", "from_the_nearest_atom_with_the_most_spin_Å": 4.74, "neighbours": "6 O at 2.13 to 2.24 Å", "spin_on_each_atom": {"HSE06": 0.001, "DD-PBE0": 0.001, "r²SCAN": 0.001, "PBEsol": 0.002}, "spin_in_its_sphere_in_HSE06": {"s": -0.001, "d": 0.001}, "isotropic_a_MHz": {"HSE06": -25.0, "DD-PBE0": -25.2, "r²SCAN": -40.3, "PBEsol": -46.9}, "axial_b_MHz": {"HSE06": 1.61, "DD-PBE0": 1.71, "r²SCAN": 2.24, "PBEsol": 2.96}, "principal_values_in_HSE06_MHz": [-26.8, -26.5, -21.8], "axis_of_b_in_HSE06": "-0.58 0.60 0.54", "quadrupole_coupling_eQVzz/h_MHz": {"HSE06": -88.5, "DD-PBE0": -88.4, "r²SCAN": -84.2, "PBEsol": -86.7}, "η_in_HSE06": 0.48}, {"nucleus": "¹⁷O", "count": 1, "place_Å": "0.83 1.50 -1.73", "from_the_nearest_atom_with_the_most_spin_Å": 2.99, "neighbours": "3 In at 2.11 to 2.13 Å", "spin_on_each_atom": {"HSE06": 0.024, "DD-PBE0": 0.025, "r²SCAN": 0.05, "PBEsol": 0.08}, "spin_in_its_sphere_in_HSE06": {"s": 0.001, "p": 0.023}, "isotropic_a_MHz": {"HSE06": -5.01, "DD-PBE0": -4.97, "r²SCAN": -8.85, "PBEsol": -5.0}, "core's_part_of_a_in_HSE06_MHz": 3.68, "axial_b_MHz": {"HSE06": -4.69, "DD-PBE0": -4.9, "r²SCAN": -8.69, "PBEsol": -12.3}, "principal_values_in_HSE06_MHz": [-14.4, -0.53, -0.11], "axis_of_b_in_HSE06": "1.00 -0.03 -0.08", "quadrupole_coupling_eQVzz/h_MHz": {"HSE06": 3.41, "DD-PBE0": 3.41, "r²SCAN": 3.12, "PBEsol": 2.92}, "η_in_HSE06": 0.13}, {"nucleus": "¹¹⁵In", "count": 1, "place_Å": "2.10 0.49 -3.08", "from_the_nearest_atom_with_the_most_spin_Å": 4.66, "neighbours": "6 O at 2.11 to 2.22 Å", "spin_on_each_atom": {"HSE06": 0.0, "DD-PBE0": 0.0, "r²SCAN": 0.0, "PBEsol": 0.001}, "isotropic_a_MHz": {"HSE06": -11.8, "DD-PBE0": -11.7, "r²SCAN": -23.3, "PBEsol": -27.0}, "axial_b_MHz": {"HSE06": 0.5, "DD-PBE0": 0.54, "r²SCAN": 0.92, "PBEsol": 1.47}, "principal_values_in_HSE06_MHz": [-12.4, -12.2, -10.8], "axis_of_b_in_HSE06": "0.65 -0.40 -0.64", "quadrupole_coupling_eQVzz/h_MHz": {"HSE06": 187, "DD-PBE0": 186, "r²SCAN": 174, "PBEsol": 177}, "η_in_HSE06": 0.78}], "agreement_between_methods": {"about": "Each is against HSE06. The overlap is 1 − Σ|s − s′|/Σ(|s| + |s′|) over all atoms, and is 1 where their spins are the same. The counts and the mean are over the shells above that have a principal value of 5 MHz or more in HSE06, and the mean is of the changes' sizes, in the principal value whose axis lies nearest to that of HSE06's largest. DD-PBE0 has nearly HSE06's share of exact exchange in this host, so their agreement is little test.", "DD-PBE0": {"overlap_of_the_atoms'_spins": 0.99, "shells_with_the_same_sign_of_a": "8 of 8", "same_strongest_shell": true, "mean_change_in_the_largest_principal_value_percent": 1}, "r²SCAN": {"overlap_of_the_atoms'_spins": 0.9, "shells_with_the_same_sign_of_a": "8 of 8", "same_strongest_shell": true, "mean_change_in_the_largest_principal_value_percent": 38}, "PBEsol": {"overlap_of_the_atoms'_spins": 0.74, "shells_with_the_same_sign_of_a": "8 of 8", "same_strongest_shell": true, "mean_change_in_the_largest_principal_value_percent": 55}}, "host_crystal": {"space_group": "Ia-3", "primitive_cell_Å": ["5.0785 5.0785 5.0785", "5.0785 -5.0785 -5.0785", "-5.0785 5.0785 -5.0785"], "supercell_matrix": [[-1, 1, 0], [-1, -1, -2], [-1, -2, -1]], "nearest_image_Å": 14.4}, "run_times": ["a rough start in PBEsol or PBEsol+U, an HSE06 relaxation, and the couplings in HSE06 and then in the three other methods, in VASP (158 atoms): 6,466 s on 32 vCPUs (AMD EPYC)."]}